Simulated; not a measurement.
{"formula": "Sc3HfPt2", "space_group": "Pmc2_1", "property": "plasma frequency and Fermi velocity", "method": {"name": "r²SCAN", "program": "The DFT code and BoltzTraP2 26.3.1", "known_error": "In our tests on 28 metals, its plasma frequencies missed the measured ones by 13% in the median and were mostly too high, most of all in the magnets Fe and FeSn, at 1.7 and 2.6 times the measured."}, "notes": ["BoltzTraP2 interpolated the bands from 380 irreducible k-points. The sums over the Fermi surface are at 300 K, without spin–orbit coupling. The plasma frequency is Drude's, unscreened. All electrons are taken to have one mean free path λ, which isn't calculated. Correlations that make electrons heavier are left out."], "structure": {"cell": {"a": 4.516, "b": 8.236, "c": 6.51}, "sites": [["Sc", "2a", 0, 0.077, 0], ["Sc", "2a", 0, 0.3266, 0.3646], ["Sc", "2b", 0.5, 0.1693, 0.6604], ["Hf", "2b", 0.5, 0.4247, 0.0212], ["Pt", "2a", 0, 0.3504, 0.7783], ["Pt", "2b", 0.5, 0.1576, 0.2503]], "relaxed_in": "r²SCAN", "starting_structure": "a calculated one from the Alexandria database"}, "values": {"plasma_frequency_eV": 2.24, "rms_fermi_velocity_1e5_m_per_s": 2.17, "resistivity_times_mean_free_path_1e-16_ohm_m2": 23.6, "lowest_plasma_frequency_eV": 1.86, "highest_plasma_frequency_eV": 2.58, "resistivity_times_mean_free_path_along_best_axis_1e-16_ohm_m2": 18.5, "resistivity_times_mean_free_path_along_worst_axis_1e-16_ohm_m2": 32.7}, "ground_state": {"method": "r²SCAN", "program": "dft", "energy_above_hull_meV_per_atom": 36, "magnetic_order": "none"}, "notes_on_the_results": {"notes": ["The plasma frequency is 2.58 eV along a, 2.23 along b and 1.86 along c, with a root mean square of 2.24. On their own k-mesh, these sums have 0.83 states per eV and atom at the Fermi level.", "The resistivity times λ is 18.5 × 10⁻¹⁶ Ω m² along a, 23.7 along b and 32.7 along c, with a harmonic mean of 23.6."]}, "run_times": {"this_property": ["r²SCAN single point with band energies, 5 runs (12 atoms, 200 k-points): from 13 s (bands at 60 k-points) to 54 s (bands at 320 k-points) on 16 vCPUs (AMD EPYC), summing to 3.0 min.", "BoltzTraP2, band interpolation and Boltzmann transport, 3 runs (12 atoms, 8 bands): from 3 s (60 irreducible k-points) to 4 s (380 irreducible k-points) on 4 vCPUs (AMD EPYC), summing to 10 s.", "Together these used 48 vCPU-minutes."]}}